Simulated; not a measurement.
{"formula": "Li2ReCl6", "space_group": "R-3", "property": "refractive index and optical absorption", "method": {"name": "r²SCAN+rVV10 by independent particles, moved to HSE06's gap, without excitons, local fields, phonons or spin–orbit coupling", "program": "dft", "known_error": "We have no test on magnets, and in our tests on 54 other crystals with direct gaps over 1.2 eV, it missed the refractive index measured below the gap by 3% on average."}, "notes": ["In a magnet one shift for all transitions is crude, and those within an ion's own shell, which colour many such crystals, are missing. Local fields would lower the index and the absorption most for light polarised perpendicular to its layers. In our tests on four layered semiconductors, that index less the one within the layers was 0.2 to 0.6 too high, so a large birefringence may be half the real one, and a small one many times too small or of the wrong sign. If p, d or f levels of Re form a band edge, spin–orbit coupling mixes them, which can brighten a weak or forbidden transition, though not one that parity forbids, and can shrink the spread between polarisations.", "Spin–orbit coupling, which is left out, may change the gap and this spectrum.", "The onsets share the error of HSE06's gap. In our one test on a magnet of a 4d or 5d metal HSE06's gap was about 2 eV wider than the measured one, and in 44 magnetic insulators of 3d metals it missed by 0.7 eV on average.", "The remaining notes are on the crystal's structure and ground state.", "Without a U, the gap in r²SCAN+rVV10 of a compound with moments on an open d shell can be several times too narrow.", "With spin–orbit coupling a gap in r²SCAN+rVV10 is usually too narrow, so it needn't be nearer the real one than the gap without.", "The magnetic orders were compared without spin–orbit coupling, which is strong on Re, and can change which is lowest.", "r²SCAN+rVV10 can choose the wrong magnetic order, or give one to a crystal that really has none."], "caution": "Some of these results are doubtful; see the notes after them.", "values": {"refractive_index_at_long_wavelengths": 1.92, "electronic_permittivity": 3.71, "refractive_index_at_589_nm": 1.98, "refractive_index_at_589_nm_by_polarisation": {"across c": 1.99, "along c": 1.96}, "birefringence_at_long_wavelengths": 0.032, "birefringence_at_589_nm": 0.039, "abbe_number": 19, "onset_of_direct_absorption_at_1_per_μm_eV": 3.14, "onset_above_band_gap_eV": 0.14, "onset_of_direct_absorption_at_10_per_μm_eV": 3.32, "direct_absorption_at_589_nm_per_μm": 0, "efficiency_of_an_ideal_solar_cell_0.5_μm_thick_by_direct_absorption_percent": 2.5}, "structure": {"cell": {"a": 6.192, "c": 17.248}, "sites": [["Li", "6c", 0, 0, 0.3322], ["Re", "3a", 0, 0, 0], ["Cl", "18f", 0.003, 0.3147, 0.0787]], "relaxed_in": "r²SCAN+rVV10", "starting_structure": "a calculated one, made by putting other elements into a structure from the Materials Project or the Crystallography Open Database and relaxing it with the learned potential PET-OMat"}, "ground_state": {"method": "r²SCAN+rVV10", "program": "dft", "energy_above_hull_meV_per_atom": 0, "magnetic_order": "antiferromagnetic"}, "notes_on_the_results": {"notes": ["Every transition is moved up by 1.09 eV, which makes the least direct gap 3.05 eV, as in HSE06. The band gap in HSE06 is 3.00 eV, and without phonons nothing is absorbed between the two.", "The transition across r²SCAN+rVV10's least direct gap is forbidden or nearly so: its Kane energy 2|p|²/m is under 0.01 eV. No transition at that point up to 3.0 eV higher has a mean Kane energy of 1 eV.", "Some polarisation reaches 1 per μm at 3.09 eV, and at 3.20 eV all of them do, a spread of 0.11 eV. By axis, it is first reached at 3.15 eV across c and 3.12 eV along c.", "Up to 10 eV, the mean ε₂, smoothed by 0.1 eV, has 6 peaks, of which the lowest in energy and the most prominent are 1.0 at 3.4 eV, 3.2 at 4.8 eV, 3.6 at 6.9 eV and 3.4 at 8.7 eV.", "Sunlight (AM1.5G) offers 1.9 mA/cm² above the band gap of 3.00 eV, of which a film 500 nm thick on a mirror, with no reflection at its front, absorbs 1.0. With only the radiative loss of a perfect absorber with that gap, a film's efficiency would be 2.5%.", "The order of its spins splits polarisations that the given structure makes alike, so the spread of the onsets is unsure, and the birefringence may owe something to that order."]}, "run_times": {"this_property": ["HSE06 single point with band energies (18 atoms, 18 k-points, bands at 8 k-points, spin-polarised): 49 s on 16 vCPUs (AMD EPYC).", "r²SCAN+rVV10 single point with independent-particle optics (18 atoms, 108 k-points, 146 bands, k·p interpolation between the k-points, spin-polarised): 67 s on 16 vCPUs (AMD EPYC).", "r²SCAN+rVV10 single point with independent-particle optics (18 atoms, 108 k-points, 1 k-point for the optics, 40 empty bands, spin-polarised): 54 s on 16 vCPUs (AMD EPYC).", "Together these used 45 vCPU-minutes."]}}